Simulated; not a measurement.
{"formula": "Eu5Bi3", "space_group": "P6_3/mcm", "property": "optical response and colour of a metal", "method": {"name": "r²SCAN+rVV10", "program": "dft", "known_error": "In our tests on 21 metals, its reflectance near 633 nm missed the measured one by 4 percentage points in the median, but by 19 to 28 in copper, TiN and AuAl₂, and in an earlier test by 38 in VN."}, "notes": ["The spectrum is that of independent particles, without local fields or spin–orbit coupling. The free electrons' damping isn't calculated, but taken as 0.1 eV. The transitions between bands are smeared by 0.1 eV, and their lifetimes, which would smooth peaks and dips, are left out.", "A reflectance is a flat surface's at normal incidence, and the colour is that of its mirror reflection in daylight. They and ε are means over polarisations. The film is free-standing and has that mean ε, and the sunlight is AM1.5G. The sphere is far smaller than the wavelength, and a value for a range is a mean over photon energy.", "These are the figures of the magnetic order that is given, and can change much with that order. The plasma energy and colour can be far off if the moments are false. r²SCAN+rVV10 misplaces the f levels of Eu, so the transitions from or to them are unreliable.", "The remaining notes are on the crystal's structure and ground state.", "A real form can lie above another if it is made at high pressure or temperature. DFT can also misrank two forms, as r²SCAN puts rutile above anatase, and hcp Co above bcc.", "r²SCAN can make the volume of a compound of divalent Eu 5% too small."], "caution": "Some of these results are doubtful; see the notes after them.", "values": {"unscreened_plasma_energy_of_free_electrons_eV": null, "polarisation_of_plasmon_and_onset": "none, as they are those of the mean ε", "lowest_plasmon_eV": null, "interband_onset_eV": null, "reflectance_percent": {"450 nm": 39, "550 nm": 39, "633 nm": 36, "650 nm": 36}, "permittivity_at_633_nm": {"ε1": 11, "ε2": 8.9}, "interband_ε2": {"0.5 eV": 16, "0.75 eV": 13, "1 eV": 9.4, "1.25 eV": 7.5, "1.5 eV": 8.3, "2 eV": 8.9, "3 eV": 12, "5 eV": 8.2}, "colour_CIELAB": {"L*": 69, "a*": -4, "b*": -1, "C*": 5}, "sunlight_absorbed_by_an_opaque_piece_percent": 62, "daylight_through_a_10_nm_film_percent": 35, "width_of_hyperbolic_range_eV": 0.0, "absorption_of_a_small_sphere_in_water_um2_per_um3": {"400 to 700 nm": 12, "700 to 1350 nm": 4.6}, "mean_interband_ε2_from_800_to_2500_nm": 10}, "structure": {"cell": {"a": 9.502, "c": 7.059}, "sites": [["Eu", "4d", "1/3", "2/3", 0], ["Eu", "6g", 0.2528, 0, 0.25], ["Bi", "6g", 0.6117, 0, 0.25]], "relaxed_in": "r²SCAN+rVV10", "starting_structure": "a measured one from the Crystallography Open Database"}, "ground_state": {"method": "r²SCAN+rVV10", "program": "dft", "energy_above_hull_meV_per_atom": 10, "magnetic_order": "ferromagnetic"}, "notes_on_the_results": {"notes": ["In this method it is a semimetal, whose few free carriers depend on how the Fermi level is smeared. Their plasma energy comes out about 0.6 eV (0.5 across c and 0.7 along c), which is too rough to count as a value, and the plasmon gets none either.", "Up to 8 eV, the mean ε₂ of the transitions between bands has a local peak of 15 at 2.5 eV. It is already over 1 at 0.3 eV, the lowest energy that is looked at, so no onset is given.", "The absorption of a small sphere of it in water has no strong, clear peak between 0.5 and 5 eV, but rises to 59 μm² per μm³ by 5 eV. The sphere's plasmon needs ε₁ near −3.5 and a small ε₂.", "From 3.71 eV to 5.04 eV, ε₁ is negative for one polarisation and positive for another. But to count as hyperbolic it has to be larger in size than ε₂ in both, and no such range is 0.05 eV wide. Within that stretch it comes nearest at 4.16 eV, where ε is 1.8 + 8.7i across c and −1.8 + 7.7i along c.", "The remaining notes are on the crystal's structure and ground state.", "The crystal lies 10 meV per atom above another structure of this formula, one built by analogy with a form of Ca₅Bi₃, in space group Pnma.", "r²SCAN puts europium's filled 4f states too high, which often closes a gap, and then makes its magnetic order unreliable. In that functional the crystal's electrons nearly fill whole bands, so the real one may well be a semiconductor.", "Spin–orbit coupling takes the ground state's density of states at the Fermi level from 0.28 to 1.39 per eV per atom. So large a change may come from a sharp peak, and is then unreliable.", "r²SCAN+rVV10 can choose the wrong magnetic order in a metal."]}, "run_times": {"this_property": ["r²SCAN+rVV10 single point with independent-particle optics (16 atoms, 189 k-points, 434 bands, k·p interpolation between the k-points, spin-polarised): 4.8 min on 16 vCPUs (AMD EPYC)."]}}